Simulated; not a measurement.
{"formula": "Ba6Au3Ga", "space_group": "P2_1/m", "property": "orbital make-up of the electronic states", "method": {"name": "r²SCAN, with Löwdin's projections of the states", "program": "our DFT code", "known_error": "In our tests on 61 crystals, our DFT code and VASP agreed within 0.05 eV on a centre and 1 point on a share nine times in ten, but another choice of orbitals often changes a share by 10 to 60% of itself, and typically moves a centre by 0.1 eV, or by 0.3 for an early metal's d and 0.7 for a metal's p."}, "notes": ["Our DFT code projects the states on free atoms' orbitals, made orthogonal by Löwdin's method, and our own script averages over energy, so counts and shares are approximate.", "The values leave out spin–orbit coupling."], "caution": "Some of these results are doubtful; see the notes after them.", "structure": {"cell": {"a": 13.478, "b": 4.726, "c": 13.976, "beta": 109.1}, "sites": [["Ba", "2e", 0.0278, 0.25, 0.388], ["Ba", "2e", 0.1046, 0.25, 0.9414], ["Ba", "2e", 0.3838, 0.25, 0.541], ["Ba", "2e", 0.5758, 0.25, 0.9014], ["Ba", "2e", 0.7008, 0.25, 0.2438], ["Ba", "2e", 0.7615, 0.25, 0.7282], ["Au", "2e", 0.064, 0.25, 0.1654], ["Au", "2e", 0.3415, 0.25, 0.9234], ["Au", "2e", 0.8121, 0.25, 0.4973], ["Ga", "2e", 0.4503, 0.25, 0.2972]], "relaxed_in": "r²SCAN", "starting_structure": "a calculated one from the Alexandria database"}, "values": {"filled_shells": null, "shares_at_the_fermi_level_percent": null}, "ground_state": {"method": "r²SCAN", "program": "our DFT code", "energy_above_hull_meV_per_atom": 52, "magnetic_order": "antiferromagnetic", "kind_of_order_is_decided_in_this_method": false}, "notes_on_the_results": {"notes": ["A run for this analysis departs from the ground state's: a moment differs by 0.19 μB. So one of the two isn't converged, or they are in different states. For that reason its figures, which follow, don't count as the crystal's values. Filled states per atom, of the shells that this analysis covers, with their centre, and in brackets their mean energies around the 10% and the 90% mark: Ba 5p, 6.0 electrons at −14.46 eV (−14.73 to −14.22); Au 5d, 9.8 electrons at −4.82 eV (−5.00 to −4.67); Ga 4s, 1.8 electrons at −5.49 eV (−5.75 to −4.15); Ga 4p, 3.1 electrons at −0.71 eV (−2.80 to −0.16). Energies are from the Fermi level, and states are counted down to −12 eV, or −17 for Ba 5p, Ga 4s and Ga 4p. A shell may have gaps between its marks, and a little weight in a distant band can pull either one far out.", "A run for this analysis departs from the ground state's: a moment differs by 0.19 μB. So one of the two isn't converged, or they are in different states. For that reason its figures, which follow, don't count as the crystal's values. States at the Fermi level, per eV and per atom of each element: Ba 5d 0.710, Au 5d 0.022, Ga 4s 0.021 and Ga 4p 1.313. So the states there are 58% Ba 5d, 1% Au 5d, 18% Ga 4p and 23% in other orbitals. The d shell of Ba is wide enough to take in part of its neighbours' states, so its share can be too high. All the states, of both spins, per eV and atom: 0.734 at the Fermi level. Below it they average 0.709 over 0.3 eV and 0.663 over 1.5 eV, and above it 0.880 and 1.291. Within 1.5 eV of the Fermi level, and averaged over about 0.1 eV, that density is highest (1.72) at +1.05 eV. It is lowest (0.23) at the lower end of that range.", "The remaining notes are on the crystal's structure and ground state.", "The crystal's relaxation moved far from the starting structure.", "The magnetic order is undecided, since the lowest states are too close to rank with confidence. Only some starts reach its moments, and DFT often gives such a metal moments that the real one lacks, so this one's may not be real."]}, "run_times": {"this_property": ["Our DFT code, r²SCAN single point with density of states, 4 runs (40 atoms, 36 k-points, 210-point k-mesh for the density of states, spin-polarised): 25 to 34 min each on 16 vCPUs (Intel Xeon), summing to 1.9 h.", "Our DFT code, r²SCAN single point with density of states, 4 runs (40 atoms, 120 k-points, 210-point k-mesh for the density of states, spin-polarised): 48 to 86 min each on 32 vCPUs (Intel Xeon), summing to 4.8 h.", "Together these used 183 vCPU-hours.", "Of these, the runs added for the analysis of the shells (methods run: r²SCAN) used 86 vCPU-hours.", "Of these, the runs added for the analysis of the Fermi level (methods run: r²SCAN) used 96 vCPU-hours.", "A calculation may also rest on runs that weren't added for it."]}}